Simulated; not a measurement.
{"formula": "Ta2C", "space_group": "P-3m1", "property": "relaxed structure and ground state", "method": {"name": "LDA", "program": "dft", "in_general": "The crystal is relaxed with density functional theory in a plane-wave PAW code, using LDA, the local density approximation, with spin. DFT starts from a learned potential's guess (PET-MAD or PET-OMat) where that lies near the starting structure, and from the starting structure too where the guess goes far. A few collinear magnetic orders are tried wherever a moment survives, and the relaxation keeps the starting symmetry unless such an order lowers it. All this is at 0 K, for perfectly ordered crystals, without zero-point energy, spin–orbit coupling, a Hubbard U or long-range dispersion forces.", "caveats": ["Its PAW files were made for PBE, and in tests two programs' LDA formation energies typically differed by 0.01 eV per atom, and by 0.02 in oxides."]}, "structure": {"cell": {"a": 3.076, "c": 4.891}, "sites": [["Ta", "2d", "1/3", "2/3", 0.2531], ["C", "1a", 0, 0, 0]], "relaxed_in": "LDA", "starting_structure": "a measured one from the Crystallography Open Database", "before_relaxation": {"space_group": "P-3m1", "cell": {"a": 3.106, "c": 4.946}, "sites": [["Ta", "2d", "1/3", "2/3", 0.252], ["C", "1a", 0, 0, 0]]}}, "values": {"volume_Å3_per_atom": 13.36, "density_g_per_cm3": 15.49, "formation_energy_eV_per_atom": -0.652, "band_gap_eV": 0.0, "magnetic_order": "none"}, "measured": ["Measured at an unlisted temperature: a = 3.106 Å and c = 4.946 Å (Zeitschrift für Kristallographie - New Crystal Structures 216, 329, 2001; COD 8101059). The relaxed volume is 3.0% smaller. In the measured cell, the relaxed fractional coordinates put every atom within 0.01 Å of its measured place."], "notes_on_the_results": {"notes": ["Relaxed Ta₂C: space group P-3m1, 3 atoms in the primitive cell, 13.36 Å³ per atom, 15.49 g/cm³", "Neighbours: Ta has 3 C at 2.16 Å and 12 Ta (3 at 3.00, 3 at 3.05 and 6 at 3.08 Å). C has 6 Ta at 2.16 Å [CTa₆ octahedron].", "Formation energy: −0.652 eV per atom, from bcc Ta (space group Im-3m) and graphite (space group P6_3/mmc).", "Magnetism: no moments. No lower state came from starting with parallel spins.", "Band gap (LDA): none, so it is a metal. Its electrons could fill whole bands, but these overlap the next by at least 0.82 eV. The density of states at the Fermi level, averaged over about 0.1 eV, is 0.21 per eV per atom."]}, "run_times": {"this_calculation": ["LDA single point, 4 runs (3 atoms): from 5 s (288 k-points, spin-polarised) to 6 s (972 k-points, spin-polarised, light settings) on 4 vCPUs (Intel Xeon), summing to 21 s.", "LDA relaxation (3 atoms, 1,125 k-points, 5 steps): 9 s on 4 vCPUs (Intel Xeon).", "LDA relaxation (3 atoms, 6,561 k-points, 5 steps): 6 s on 16 vCPUs (AMD EPYC).", "LDA single point with band energies (3 atoms, 1,352 k-points, bands at 622 k-points): 8 s on 4 vCPUs (Intel Xeon).", "Together these used 4.1 vCPU-minutes."]}}